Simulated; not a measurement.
{"material": "amorphous SiO₂/largely crystalline HfO₂ with an oxide layer of 75% Ca and 25% Sn", "family": "dipole layers between amorphous silica and largely crystalline hafnia", "design": {"dopant": "Sn", "codopant": "Ca", "share": 75}, "added_cations_1e14_per_cm2": {"Ca": 5.44, "Sn": 1.81}, "method": "Learned potentials made this structure. NEP89 quenched the two films, and PET-MAD relaxed them, and then, with every mass set to 25 u, melted the middle of the stack at 5000 K, held it at 3200 K for 4.5 ps, cooled it to 1400 K in 9 ps and then to 100 K, and relaxed it. r²SCAN at 500 eV (PAW, Γ point, dipole correction) then relaxed it for up to 12 steps, towards 0.12 eV/Å. Atoms tagged 0 stayed where the potentials put them, and those tagged 2 moved as one body. The undoped stacks' and crystalline oxides' values were calculated beforehand in the DFT code, with the same PAW files. A threshold shift is the vacuum step of a blank, which is the same stack with a layer of HfO₂, less this stack's.", "check_against_measurements": "This method missed its check: for six elements, differences between mean shifts were 0.32 V off, where 0.25 was allowed and predicting no change gives 0.44. That supports a large change's direction, and not its size. The other quantities are unchecked. No measured shift was compared for Ca. No measured shift was compared for Sn.", "limits": "There is no silicon channel, gate metal or fixed charge, and the layer was put at the interface by hand. The potentials have no explicit long-range electrostatics. PET-MAD's energies favour large dipoles more than r²SCAN's do, so it probably exaggerates differences between layers. The slab's free faces can set its gap. The melt's height is fixed by an assumed volume for each oxide, which the added thickness mostly repeats.", "note": "This is one small glass. Its step scatters from glass to glass by 0.6 to 1.2 V, depending on the layer, so only the mean of many is a prediction. A state's shares are as the DFT code divides it among the atoms, and another division would give other shares.", "zero_of_the_shifts": "The blank only adds HfO₂ to HfO₂, which should shift nothing, yet its vacuum step lies 0.26 ± 0.05 V from that of the stack with no layer, for an unknown cause. So the zero of these shifts is unsure by about that much, and those from the blank were mostly more negative than the measured ones.", "threshold_shift_of_all_cells_V": {"mean": -0.666, "standard_error": 0.08, "cells": 123, "mean_from_the_stack_with_no_layer": -0.394}, "r2SCAN": {"vacuum_step_hafnia_less_silica_eV": -1.611, "slab_gap_eV": 3.177, "highest_filled_state_shares": {"Si": 0.04, "O": 0.95, "Hf": 0.0, "Ca": 0.02, "Sn": 0.0}, "lowest_empty_state_shares": {"Si": 0.07, "O": 0.58, "Hf": 0.02, "Ca": 0.03, "Sn": 0.29}, "threshold_shift_V": -0.167, "largest_force_left_eV_per_angstrom": 0.07, "dopants": {"Ca": {"effective_coordination_number": 4.53, "oxygen_bond_angstrom": 2.324, "share_of_its_oxygens_on_Si": 0.6, "share_of_its_oxygens_on_Hf": 0.48}, "Sn": {"effective_coordination_number": 4.34, "oxygen_bond_angstrom": 1.979, "share_of_its_oxygens_on_Si": 0.89, "share_of_its_oxygens_on_Hf": 0.11}}, "Si_O_Si_bridges": 37, "oxygens_on_one_Si": 22, "O_O_bonds": 0}, "structure_from_the_learned_potentials": {"cell_angstrom": [10.5, 10.5, 29.0], "elements": "Si O O Si O O O O O O O O O O Si O O O O Si O Si O Si O O O Si O O Si O Si Si O O O O O Si O O Si Si Si Si Si O O O O O O Si Si O O O Si Si Si Si O O O O O O Si Si O O O O O Hf O O Hf Hf O O O Hf Hf O Hf O Hf O O Hf O O O O O O O O O O Hf Hf O Hf O Hf Hf Hf O O Hf O O O O O O O O Hf O O O O O O Hf O O Hf O Hf Hf O Hf O Hf Hf Hf O O O Ca Sn O O Ca O Ca O O Ca O Sn O Ca O O O Ca", "tags": "011000001100101101111111010100100110011011101011111001101100001100000110122221121212221222111222221221211121111121112211121121211222111122212122111111111111111111", "positions_angstrom": [[5.218, 5.362, 8.139], [0.043, 6.83, 12.864], [7.804, 3.812, 9.627], [4.324, 3.213, 6.25], [1.137, 1.319, 6.066], [6.629, 0.207, 6.268], [0.399, 10.289, 8.22], [4.559, 6.758, 7.58], [1.424, 2.149, 10.825], [2.468, 2.766, 13.362], [2.836, 3.386, 5.608], [2.194, 7.564, 6.796], [0.774, 8.161, 10.184], [7.838, 1.337, 8.386], [2.322, 2.473, 9.457], [9.623, 5.586, 10.23], [4.456, 1.588, 6.379], [8.947, 9.425, 9.694], [3.202, 3.73, 10.055], [7.802, 10.048, 15.209], [5.181, 5.448, 9.749], [3.959, 10.262, 9.436], [2.988, 1.052, 9.156], [5.628, 1.875, 15.747], [0.028, 6.51, 5.648], [5.459, 9.859, 18.096], [10.154, 7.907, 7.801], [9.682, 5.857, 13.868], [5.563, 3.87, 5.374], [4.366, 4.037, 7.673], [2.782, 2.378, 14.918], [4.326, 9.26, 6.428], [7.028, 4.199, 6.076], [9.292, 4.5, 9.108], [9.513, 9.871, 12.147], [3.38, 8.829, 8.792], [7.637, 2.713, 6.284], [4.172, 10.008, 10.966], [5.379, 4.669, 17.907], [1.472, 2.885, 6.345], [0.059, 4.818, 14.786], [6.928, 9.763, 11.534], [6.555, 8.655, 12.703], [0.607, 7.782, 6.478], [1.221, 2.921, 12.256], [0.201, 0.11, 6.599], [8.409, 10.19, 11.033], [2.836, 6.237, 10.974], [4.103, 8.452, 16.082], [3.207, 3.698, 15.822], [6.8, 7.221, 12.152], [1.792, 2.91, 7.936], [9.182, 0.542, 6.287], [3.928, 4.984, 10.797], [8.457, 2.256, 9.527], [9.522, 5.233, 7.697], [5.043, 8.619, 13.502], [9.897, 2.96, 9.116], [10.381, 8.952, 9.033], [7.81, 1.194, 6.784], [5.103, 0.162, 6.82], [3.623, 8.076, 7.367], [10.479, 2.129, 13.048], [8.383, 1.345, 10.842], [5.194, 0.178, 8.428], [0.514, 9.245, 5.764], [6.644, 5.122, 7.371], [0.252, 3.848, 5.872], [9.777, 5.136, 6.11], [4.631, 7.63, 14.797], [0.942, 4.45, 11.972], [8.309, 4.967, 5.388], [0.371, 9.964, 19.998], [5.468, 8.577, 21.801], [5.469, 5.858, 21.617], [1.971, 7.112, 23.198], [1.97, 5.859, 21.617], [1.484, 1.629, 15.573], [8.962, 6.015, 19.506], [5.466, 1.857, 23.19], [7.198, 10.135, 19.969], [3.716, 0.564, 23.555], [3.708, 9.952, 19.926], [7.217, 9.695, 22.087], [0.218, 4.45, 22.104], [1.965, 3.332, 21.808], [3.683, 8.684, 17.995], [7.214, 3.004, 23.624], [8.964, 1.857, 23.193], [8.967, 3.335, 21.812], [8.874, 2.531, 16.965], [3.675, 3.621, 18.076], [3.626, 1.99, 19.288], [7.217, 8.259, 23.62], [1.961, 0.608, 21.603], [8.972, 5.863, 21.623], [8.964, 0.61, 21.604], [1.97, 8.579, 21.8], [0.214, 7.251, 19.82], [0.215, 3.004, 23.626], [5.466, 0.606, 21.603], [6.46, 3.289, 15.513], [3.717, 4.447, 22.097], [2.031, 0.682, 19.535], [0.111, 4.774, 19.929], [5.578, 6.073, 19.47], [3.719, 8.26, 23.619], [1.879, 5.995, 19.451], [7.115, 3.51, 17.739], [10.42, 1.305, 16.867], [8.143, 5.258, 17.455], [6.038, 7.291, 17.82], [5.468, 7.111, 23.199], [6.715, 0.726, 15.428], [9.048, 6.895, 14.982], [3.721, 4.686, 19.916], [7.214, 0.562, 23.56], [3.721, 5.815, 23.572], [6.997, 2.151, 19.202], [7.607, 8.981, 16.416], [2.063, 4.745, 17.901], [3.718, 9.695, 22.083], [7.27, 7.294, 19.952], [0.717, 1.881, 18.582], [7.218, 5.816, 23.577], [1.758, 7.401, 17.748], [8.968, 8.582, 21.809], [9.309, 0.321, 15.054], [0.272, 8.673, 18.416], [5.468, 3.331, 21.805], [0.226, 5.816, 23.58], [1.964, 1.857, 23.191], [5.272, 2.067, 17.34], [5.455, 0.845, 19.431], [7.238, 8.778, 18.52], [3.484, 6.569, 14.377], [0.219, 9.697, 22.085], [0.213, 0.562, 23.56], [8.97, 7.114, 23.205], [7.616, 6.855, 16.267], [7.217, 4.449, 22.102], [8.974, 7.607, 18.014], [3.715, 3.005, 23.62], [0.222, 8.26, 23.619], [7.094, 5.287, 11.441], [0.184, 0.158, 13.445], [3.791, 7.168, 19.332], [8.479, 4.937, 13.243], [4.862, 4.733, 14.272], [7.527, 9.188, 13.912], [9.046, 1.317, 19.594], [4.263, 1.616, 14.897], [9.556, 10.267, 17.778], [1.815, 5.749, 15.804], [2.0, 9.938, 17.909], [0.78, 6.283, 11.122], [4.814, 4.646, 12.09], [8.917, 3.196, 14.538], [1.812, 9.745, 13.558], [5.965, 6.676, 15.122], [7.278, 4.702, 19.841], [3.058, 8.617, 12.11]]}, "structure_after_r2SCAN": {"cell_angstrom": [10.5, 10.5, 29.0], "elements": "Si O O Si O O O O O O O O O O Si O O O O Si O Si O Si O O O Si O O Si O Si Si O O O O O Si O O Si Si Si Si Si O O O O O O Si Si O O O Si Si Si Si O O O O O O Si Si O O O O O Hf O O Hf Hf O O O Hf Hf O Hf O Hf O O Hf O O O O O O O O O O Hf Hf O Hf O Hf Hf Hf O O Hf O O O O O O O O Hf O O O O O O Hf O O Hf O Hf Hf O Hf O Hf Hf Hf O O O Ca Sn O O Ca O Ca O O Ca O Sn O Ca O O O Ca", "tags": "011000001100101101111111010100100110011011101011111001101100001100000110122221121212221222111222221221211121111121112211121121211222111122212122111111111111111111", "positions_angstrom": [[5.218, 5.362, 8.139], [0.187, 6.916, 12.789], [7.786, 3.838, 9.611], [4.324, 3.213, 6.25], [1.137, 1.319, 6.066], [6.629, 0.207, 6.268], [0.399, 10.289, 8.22], [4.559, 6.758, 7.58], [1.423, 2.128, 10.766], [2.485, 2.952, 13.203], [2.836, 3.386, 5.608], [2.194, 7.564, 6.796], [0.796, 8.185, 10.165], [7.838, 1.337, 8.386], [2.347, 2.464, 9.43], [9.55, 5.685, 10.19], [4.456, 1.588, 6.379], [8.938, 9.423, 9.653], [3.227, 3.71, 10.061], [7.828, 10.282, 15.015], [5.187, 5.459, 9.738], [3.962, 10.257, 9.429], [3.0, 1.044, 9.126], [5.696, 2.135, 15.559], [0.028, 6.51, 5.648], [5.537, 10.175, 17.917], [10.154, 7.907, 7.801], [9.728, 6.02, 13.775], [5.563, 3.87, 5.374], [4.366, 4.037, 7.673], [2.845, 2.617, 14.754], [4.326, 9.26, 6.428], [7.028, 4.199, 6.076], [9.264, 4.54, 9.11], [9.541, 9.89, 12.067], [3.38, 8.829, 8.792], [7.637, 2.713, 6.284], [4.158, 10.0, 10.959], [5.451, 4.98, 17.679], [1.472, 2.885, 6.345], [0.064, 4.948, 14.68], [6.926, 9.915, 11.408], [6.511, 8.836, 12.572], [0.607, 7.782, 6.478], [1.215, 2.982, 12.14], [0.201, 0.11, 6.599], [8.439, 10.251, 10.96], [2.826, 6.226, 10.92], [4.173, 8.733, 15.943], [3.255, 3.955, 15.641], [6.716, 7.382, 12.044], [1.792, 2.91, 7.936], [9.182, 0.542, 6.287], [3.934, 4.992, 10.776], [8.465, 2.295, 9.495], [9.522, 5.233, 7.697], [5.036, 8.859, 13.391], [9.898, 3.016, 9.103], [10.381, 8.952, 9.033], [7.81, 1.194, 6.784], [5.103, 0.162, 6.82], [3.623, 8.076, 7.367], [10.5, 2.208, 12.963], [8.475, 1.403, 10.818], [5.194, 0.178, 8.428], [0.514, 9.245, 5.764], [6.644, 5.122, 7.371], [0.252, 3.848, 5.872], [9.777, 5.136, 6.11], [4.674, 7.881, 14.683], [0.826, 4.462, 11.768], [8.309, 4.967, 5.388], [0.448, 10.328, 19.792], [5.556, 8.972, 21.594], [5.557, 6.254, 21.409], [2.059, 7.508, 22.991], [2.058, 6.254, 21.409], [1.586, 1.85, 15.436], [9.046, 6.359, 19.307], [5.554, 2.252, 22.983], [7.286, 10.508, 19.758], [3.804, 0.96, 23.347], [3.78, 10.323, 19.724], [7.305, 10.09, 21.88], [0.306, 4.845, 21.897], [2.053, 3.728, 21.601], [3.743, 9.025, 17.835], [7.302, 3.4, 23.417], [9.053, 2.253, 22.985], [9.056, 3.731, 21.604], [8.913, 2.818, 16.748], [3.744, 3.959, 17.875], [3.691, 2.339, 19.077], [7.305, 8.654, 23.413], [2.049, 1.004, 21.396], [9.06, 6.259, 21.415], [9.052, 1.006, 21.396], [2.058, 8.975, 21.593], [0.298, 7.618, 19.636], [0.303, 3.399, 23.418], [5.554, 1.002, 21.395], [6.525, 3.55, 15.32], [3.806, 4.842, 21.89], [2.096, 1.043, 19.325], [0.198, 5.138, 19.719], [5.658, 6.393, 19.262], [3.807, 8.656, 23.412], [1.964, 6.361, 19.243], [7.19, 3.822, 17.517], [10.48, 1.614, 16.667], [8.221, 5.565, 17.274], [6.117, 7.598, 17.652], [5.556, 7.506, 22.992], [6.774, 0.992, 15.192], [9.157, 7.126, 14.848], [3.817, 5.039, 19.702], [7.302, 0.958, 23.352], [3.809, 6.211, 23.364], [7.064, 2.509, 19.002], [7.663, 9.269, 16.26], [2.154, 5.104, 17.699], [3.807, 10.091, 21.876], [7.357, 7.649, 19.776], [0.768, 2.224, 18.365], [7.307, 6.211, 23.37], [1.841, 7.742, 17.569], [9.057, 8.977, 21.602], [9.332, 0.519, 14.875], [0.346, 9.013, 18.223], [5.556, 3.727, 21.598], [0.314, 6.212, 23.373], [2.052, 2.252, 22.984], [5.351, 2.34, 17.148], [5.528, 1.19, 19.216], [7.31, 9.101, 18.353], [3.526, 6.826, 14.249], [0.308, 10.093, 21.878], [0.301, 0.958, 23.353], [9.059, 7.51, 22.998], [7.693, 7.159, 16.104], [7.305, 4.845, 21.895], [9.052, 7.924, 17.828], [3.804, 3.4, 23.413], [0.311, 8.656, 23.411], [7.103, 5.454, 11.342], [0.207, 0.244, 13.322], [3.872, 7.523, 19.163], [8.494, 5.162, 13.137], [4.936, 4.996, 14.2], [7.515, 9.348, 13.778], [9.101, 1.624, 19.367], [4.332, 1.877, 14.717], [9.624, 10.584, 17.576], [1.807, 6.031, 15.625], [2.073, 10.283, 17.719], [0.776, 6.313, 11.021], [4.84, 4.717, 12.064], [8.895, 3.349, 14.331], [1.794, 9.789, 13.554], [6.012, 6.941, 15.002], [7.351, 5.062, 19.655], [3.013, 8.608, 12.092]]}, "run_times": ["melt and quench of 2 cells with the learned potential PET-MAD, 64 runs (162 atoms): 1,901 to 6,134 s each on 4 vCPUs (AMD EPYC, Intel Xeon).", "r²SCAN relaxation, 128 runs (162 atoms): 123 to 1,045 s each on 16 vCPUs (AMD EPYC, Intel Xeon).", "HSE06 single point, 4 runs (162 atoms): 644 to 1,051 s each on 16 vCPUs (Intel Xeon)."]}